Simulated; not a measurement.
{"formula": "Ir", "space_group": "Fm-3m", "property": "relaxed structure and ground state", "method": {"name": "OFR2", "program": "VASP 6.6.1", "in_general": "The crystal is relaxed with density functional theory in VASP, a plane-wave PAW code, using OFR2, a meta-GGA functional that takes the density's Laplacian in place of the orbitals' kinetic energy, with spin. DFT starts from a learned potential's guess (PET-MAD or PET-OMat) where that lies near the starting structure, and from the starting structure too where the guess goes far. A few collinear magnetic orders are tried wherever a moment survives, and the relaxation keeps the starting symmetry unless such an order lowers it. All this is at 0 K, for perfectly ordered crystals, without zero-point energy, spin–orbit coupling, a Hubbard U or long-range dispersion forces. VASP gives the energies, forces and stresses, and our own optimiser moves the atoms and the cell, with the stress corrected for the finite cutoff. In our tests 14 of 17 magnets with up to four atoms gave a result, for 4 to 38 core-hours each, and most larger ones hadn't after three hours on 16 CPUs. Its stress missed its energy's slope by enough to move the volumes of elemental H, Mn and Fe by 4 to 5%, and its forces on Zr were noisy by up to 0.08 eV/Å. Two elements that it doesn't take here converged in it to energies that seem too low by over 0.1 eV per atom, and a compound could do the same."}, "structure": {"cell": {"a": 3.834}, "sites": [["Ir", "4a", 0, 0, 0]], "relaxed_in": "OFR2", "starting_structure": "a measured one from the Crystallography Open Database", "before_relaxation": {"space_group": "Fm-3m", "cell": {"a": 3.839}, "sites": [["Ir", "4a", 0, 0, 0]]}}, "values": {"volume_Å3_per_atom": 14.09, "density_g_per_cm3": 22.66, "formation_energy_eV_per_atom": 0.0, "band_gap_eV": 0.0, "magnetic_order": "none"}, "measured": ["Measured at an unlisted temperature: a = 3.839 Å (Wyckoff, Crystal Structures, volume 1, 1963; COD 9008470). The relaxed volume is 0.4% smaller."], "notes_on_the_results": {"notes": ["Relaxed Ir: space group Fm-3m, 1 atom in the primitive cell, 14.09 Å³ per atom, 22.66 g/cm³", "Neighbours: Ir has 12 Ir at 2.71 Å [cuboctahedron].", "Formation energy: 0.000 eV per atom, from fcc Ir (space group Fm-3m).", "Magnetism: no moments. No lower state came from starting with parallel or opposed spins.", "Band gap (OFR2): none, so it is a metal. The density of states at the Fermi level, averaged over about 0.1 eV, is 0.92 per eV per atom."]}, "run_times": {"this_calculation": ["VASP, OFR2 single point, 5 runs (light settings): from 21 s (1 atom, 14×14×14 k-mesh) to 62 s (2 atoms, 1,372 k-points, spin-polarised) on 4 vCPUs (AMD EPYC), summing to 3.3 min.", "The learned potential PET-OMat, finite-difference Hessian to precondition DFT's relaxation, 2 runs (1 atom): 9 s each on 4 vCPUs (AMD EPYC).", "VASP, OFR2 relaxation, 2 runs (1 atom, 3 steps): 49 s (15×15×15 k-mesh) and 63 s (20×20×20 k-mesh) on 4 vCPUs (AMD EPYC).", "VASP, OFR2 single point with band energies (1 atom, 15×15×15 k-mesh, bands at 232 k-points): 33 s on 4 vCPUs (AMD EPYC).", "Together these used 24 vCPU-minutes."]}}